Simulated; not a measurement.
{"formula": "AgGaSe2", "space_group": "I-42d", "property": "Seebeck coefficient against doping and temperature", "of": {"carriers": "electrons"}, "method": {"name": "Boltzmann equation at a constant relaxation time, on r²SCAN's bands with spin–orbit coupling and without rVV10", "program": "The DFT code and BoltzTraP2 26.3.1", "known_error": "In our tests on 18 doped crystals with gaps under 1 eV in r²SCAN, it missed 76 measured coefficients by 24 μV/K in the median, and nine in ten by under 100."}, "notes": ["BoltzTraP2 interpolated the bands from 491 k-points that symmetry leaves distinct, and misses further points near the edges by about 1 meV.", "Each mass is that of one parabolic band with as many electrons and the same conductivity or Seebeck coefficient. Those are of the electrons alone, and count the undoped crystal's own among them.", "The values without an axis are for grains of all orientations side by side.", "While one sign of carrier conducts, the coefficient depends on how the relaxation time changes with energy, and not on its length. The second set of values has scattering in proportion to the density of states, which in doped crystals missed measurements by more, nearly always falling short, and sometimes had the wrong sign.", "The highest power factor is sought among the dopings of 10¹⁷ to 10²¹ per cm³ that give the coefficient the carriers' own sign, and leave the Fermi level within 0.5 eV of the gap.", "Doping only moves the Fermi level in the static crystal's bands, which is crude at 10²¹ per cm³. Phonon drag and polarons are left out, and whether the crystal can be so doped or so heated isn't calculated.", "The remaining notes are on the crystal's structure and ground state.", "r²SCAN+rVV10 puts Cu's and Ag's filled d levels too high, so such a compound's gap is typically 0.6 to 1.1 eV too narrow, and can close."], "caution": "Some of these results are doubtful; see the notes after them.", "structure": {"cell": {"a": 5.989, "c": 10.916}, "sites": [["Ag", "4a", 0, 0, 0], ["Ga", "4b", 0, 0, 0.5], ["Se", "8d", 0.2813, 0.25, 0.125]], "relaxed_in": "r²SCAN+rVV10", "starting_structure": "a calculated one from the Open Quantum Materials Database"}, "values": {"net_doping_per_cm3": [1e+18, 1e+19, 1e+20, 1e+21], "seebeck_coefficient_microvolt_per_K": {"300 K": [-209, -70, null, null], "600 K": [-300, -130, -42, null], "900 K": [-354, -178, -64, null]}, "seebeck_coefficient_with_scattering_by_density_of_states_microvolt_per_K": {"300 K": [-158, -35, null, null], "600 K": [-240, -76, -3, null], "900 K": [-290, -113, -9, null]}, "seebeck_coefficient_by_axis_microvolt_per_K": {"a": {"300 K": [-210, -71, null, null], "600 K": [-301, -131, -43, null], "900 K": [-355, -179, -64, null]}, "c": {"300 K": [-208, -70, null, null], "600 K": [-299, -129, -42, null], "900 K": [-352, -176, -62, null]}}, "conductivity_over_relaxation_time_1e18_per_ohm_m_s": {"300 K": [0.25, 2.1, null, null], "600 K": [0.22, 2.0, 13, null], "900 K": [0.2, 1.8, 12, null]}, "conductivity_over_relaxation_time_by_axis_1e18_per_ohm_m_s": {"a": {"300 K": [0.24, 2.0, null, null], "600 K": [0.21, 1.9, 12, null], "900 K": [0.2, 1.8, 12, null]}, "c": {"300 K": [0.27, 2.3, null, null], "600 K": [0.24, 2.1, 13, null], "900 K": [0.22, 2.0, 13, null]}}, "undoped_seebeck_coefficient_microvolt_per_K": {"600 K": -522, "900 K": -364}, "undoped_seebeck_coefficient_with_scattering_by_density_of_states_microvolt_per_K": {"600 K": -702, "900 K": -456}, "undoped_seebeck_coefficient_by_axis_microvolt_per_K": {"a": {"600 K": -534, "900 K": -363}, "c": {"600 K": -502, "900 K": -368}}, "undoped_conductivity_over_relaxation_time_1e18_per_ohm_m_s": {"600 K": 0.00098, "900 K": 0.031}, "undoped_conductivity_over_relaxation_time_by_axis_1e18_per_ohm_m_s": {"a": {"600 K": 0.00094, "900 K": 0.03}, "c": {"600 K": 0.0011, "900 K": 0.033}}, "undoped_carriers_of_each_sign_per_cm3": {"600 K": 3800000000000000.0, "900 K": 1.4e+17}, "fermi_level_above_the_conduction_band_bottom_eV": {"300 K": [0.01, 0.14, null, null], "600 K": [-0.04, 0.12, 0.49, null], "900 K": [-0.12, 0.09, 0.48, null]}, "conductivity_mass_in_electron_masses": {"300 K": [0.11, 0.13, null, null], "600 K": [0.13, 0.14, 0.22, null], "900 K": [0.14, 0.15, 0.23, null]}, "seebeck_mass_in_electron_masses": {"300 K": [0.1, 0.11, null, null], "600 K": [0.11, 0.12, 0.15, null], "900 K": [0.12, 0.12, 0.16, null]}, "highest_power_factor_over_relaxation_time_1e10_W_per_m_K2_s": {"300 K": 1.2, "600 K": 3.4, "900 K": 6.1}, "doping_at_that_power_factor_per_cm3": {"300 K": 3e+18, "600 K": 9e+18, "900 K": 2e+19}, "seebeck_coefficient_at_that_power_factor_microvolt_per_K": {"300 K": -136, "600 K": -135, "900 K": -134}, "gap_of_these_bands_eV": 0.84}, "ground_state": {"method": "r²SCAN+rVV10", "program": "dft", "energy_above_hull_meV_per_atom": 0, "magnetic_order": "none"}, "notes_on_the_results": {"notes": ["The bands have a gap of 0.84 eV, against a gap of 0.88 eV without spin–orbit coupling.", "Within 0.3 eV of their bottom, the conduction bands have minima at Γ (one valley).", "The undoped values hang on the gap, and the coefficient above all on the assumption that electrons and holes have the same relaxation time. At 600 K they hold only for a perfect crystal, since a real one's defects can outnumber so few carriers. At 300 K the gap is too wide for the sums to give them.", "A null Seebeck coefficient at one doping is where the Fermi level would lie over 0.5 eV beyond the gap, which wasn't calculated.", "The remaining notes are on the crystal's structure and ground state.", "The crystal's relaxation began in space group Cc with 8 atoms in the primitive cell, and ended within 0.03 Å of the higher symmetry of space group I-42d.", "An estimate puts this formula's other structure higher. It rests on a stored DFT result in the DFT code's r²SCAN+rVV10."]}, "run_times": {"this_property": ["r²SCAN single point, 2 runs (8 atoms): 10 s (60 k-points) and 26 s (200 k-points) on 4 vCPUs (AMD EPYC).", "r²SCAN single point with band energies (8 atoms, 120 k-points, bands at 172 k-points): 15 s on 16 vCPUs (AMD EPYC).", "r²SCAN single point with band energies (8 atoms, 120 k-points, bands at 5 k-points): 19 s on 4 vCPUs (AMD EPYC).", "r²SCAN+SOC single point with band energies, 4 runs (8 atoms, 5×5×5 k-mesh): from 24 s (bands at 42 k-points) to 62 s (bands at 225 k-points) on 16 vCPUs (AMD EPYC), summing to 3.0 min.", "BoltzTraP2, band interpolation and Boltzmann transport (8 atoms, 10 bands, 491 irreducible k-points): 29 s on 4 vCPUs (AMD EPYC).", "BoltzTraP2, band interpolation and search for valleys (8 atoms, 10 bands, 491 irreducible k-points): 21 s on 4 vCPUs (AMD EPYC).", "Together these used 60 vCPU-minutes."]}}